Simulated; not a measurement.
{"formula": "La3CrS6", "space_group": "Pnnm", "property": "electric field gradients and quadrupole couplings", "method": {"name": "r²SCAN", "program": "dft", "known_error": "In our tests on 74 crystals, none a known magnet or with a U, 83 quadrupole couplings lay typically 10% from the measured ones, but small ones can be far off, and in four salts with nearly degenerate d orbitals Fe's Mössbauer splittings were mostly 1.6 to 3 times too large."}, "notes": ["The gradients are for atoms at rest. Vzz is the tensor's principal value of largest size. A coupling is the size of eQVzz/h, for the isotope's tabulated quadrupole moment Q (Stone, IAEA, INDC(NDS)-0833, 2021). A site's number counts its element's sites in the structure's order.", "The gradients are those of the magnetic state, whose order, uneven filling of the orbitals or slight distortion can give a site a gradient or an asymmetry that the structure's symmetry forbids. Where it makes a site's atoms differ, the largest is given. An NQR line leaves out the hyperfine field of that order, which would split it.", "The remaining notes are on the crystal's structure and ground state.", "r²SCAN can choose the wrong magnetic order, or give one to a crystal that really has none."], "caution": "Some of these results are doubtful; see the notes after them.", "structure": {"cell": {"a": 13.889, "b": 16.445, "c": 3.97}, "sites": [["La", "4g", 0.2395, 0.0967, 0], ["La", "4g", 0.3223, 0.8526, 0], ["La", "4g", 0.4468, 0.2848, 0], ["Cr", "2a", 0, 0, 0], ["Cr", "2c", 0, 0.5, 0], ["S", "4g", 0.0989, 0.2449, 0], ["S", "4g", 0.1245, 0.902, 0], ["S", "4g", 0.1738, 0.4813, 0], ["S", "4g", 0.189, 0.7109, 0], ["S", "4g", 0.4221, 0.5704, 0], ["S", "4g", 0.4763, 0.0946, 0]], "relaxed_in": "r²SCAN", "starting_structure": "a calculated one from the Materials Project"}, "values": {"sites": {"La1": {"Vzz_1e21_V_per_m2": -4.92, "asymmetry": 0.69, "Vzz_axis": "along c", "isotope": "139La", "quadrupole_coupling_size_MHz": 24.5, "highest_NQR_line_MHz": 4.99}, "La2": {"Vzz_1e21_V_per_m2": 7.71, "asymmetry": 0.69, "Vzz_axis": "along c", "isotope": "139La", "quadrupole_coupling_size_MHz": 38.4, "highest_NQR_line_MHz": 7.81}, "La3": {"Vzz_1e21_V_per_m2": 3.71, "asymmetry": 0.27, "Vzz_axis": "at 43° to its shortest bond (to S)", "isotope": "139La", "quadrupole_coupling_size_MHz": 18.5, "highest_NQR_line_MHz": 3.93}, "Cr1": {"Vzz_1e21_V_per_m2": -6.05, "asymmetry": 0.16, "isotope": "53Cr", "quadrupole_coupling_size_MHz": 22.0, "highest_NQR_line_MHz": 11.0}, "Cr2": {"Vzz_1e21_V_per_m2": -2.61, "asymmetry": 0.47, "isotope": "53Cr", "quadrupole_coupling_size_MHz": 9.47, "highest_NQR_line_MHz": 4.91}, "S1": {"Vzz_1e21_V_per_m2": -0.9, "asymmetry": 0.61, "isotope": "33S", "quadrupole_coupling_size_MHz": 1.52, "highest_NQR_line_MHz": 0.804}, "S2": {"Vzz_1e21_V_per_m2": 2.82, "asymmetry": 0.88, "isotope": "33S", "quadrupole_coupling_size_MHz": 4.74, "highest_NQR_line_MHz": 2.65}, "S3": {"Vzz_1e21_V_per_m2": 2.33, "asymmetry": 0.47, "isotope": "33S", "quadrupole_coupling_size_MHz": 3.92, "highest_NQR_line_MHz": 2.03}, "S4": {"Vzz_1e21_V_per_m2": -2.01, "asymmetry": 0.53, "isotope": "33S", "quadrupole_coupling_size_MHz": 3.38, "highest_NQR_line_MHz": 1.76}, "S5": {"Vzz_1e21_V_per_m2": -7.23, "asymmetry": 0.55, "isotope": "33S", "quadrupole_coupling_size_MHz": 12.1, "highest_NQR_line_MHz": 6.37}, "S6": {"Vzz_1e21_V_per_m2": -4.85, "asymmetry": 0.52, "isotope": "33S", "quadrupole_coupling_size_MHz": 8.14, "highest_NQR_line_MHz": 4.25}}}, "ground_state": {"method": "r²SCAN", "program": "dft", "energy_above_hull_meV_per_atom": 23, "magnetic_order": "ferromagnetic", "kind_of_order_is_decided_in_this_method": false}, "notes_on_the_results": {"notes": ["Where the asymmetry is near 1, Vzz's sign and axis say little.", "The remaining notes are on the crystal's structure and ground state.", "The magnetic order is undecided, since the lowest states are too close to rank with confidence.", "The gap depends on the order: in r²SCAN and on the same k-points, another state, with opposed spins and no net moment, has a gap that is 0.09 eV wider.", "Without a U, the gap in r²SCAN of a compound with moments on an open d shell can be several times too narrow."]}, "run_times": {"this_property": ["r²SCAN single point with electric field gradients (40 atoms, 60 k-points, spin-polarised): 2.0 min on 16 vCPUs (AMD EPYC)."]}}